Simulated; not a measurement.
{"material": "Pb(001) on TiSi(001) (FeB structure)", "family": "metal films on silicides and a germanide", "design": {"metal": "Pb(001)", "substrate": "TiSi(001)"}, "interface": "Pb(001) on TiSi(001) (FeB structure)", "metal_structure": "fcc", "model": "A clean film on a clean face, at 0 K. It is strained to a common cell with at least six of its atoms to a layer, and never to a smaller one or a multiple of that, even where the two lattices match, so it usually meets the face at many different sites. The work of adhesion is the work to part them, or twice the metal's surface energy if that is less. The contact angle follows from it by the Young–Dupré equation.", "method": "r²SCAN+rVV10 with PAW at 450 eV, in the DFT code. The learned potential PET-MAD searched for the face's reconstruction and the film's placing, and DFT relaxed the lowest that it found, with the ceramic's lower half held and the film's outer layers rigid. There is no dipole correction. Each material's crystal and surface energy, and an insulator's band edges, were calculated once beforehand, and aren't among this design's timed runs.", "check_against_measurements": {"summary": "No measurement of wetting was found for these crystals, so the values are unchecked. On insulating oxides and halides, the same method's changes were 0.73 J/m² off, against 0.84 for predicting none.", "properties": {}}, "caution": "Some of these results are doubtful; see the notes after them.", "work_of_adhesion_J_per_m2": 0.93, "work_to_part_J_per_m2": 1.28, "work_to_part_before_sides_relax_J_per_m2": 1.77, "work_to_part_by_PET_MAD_J_per_m2": 1.06, "given_back_as_sides_relax_J_per_m2": {"film": 0.39, "ceramic": 0.1}, "contact_angle_degrees": 0, "metal_surface_energy_J_per_m2": 0.47, "ceramic_surface_energy_mean_of_both_faces_J_per_m2": 2.23, "first_layer_above_highest_ceramic_atom_angstrom": 2.09, "first_layer_to_nearest_ceramic_atom": {"Pb–Ti": {"least_angstrom": 2.85, "mean_angstrom": 3.11, "film_atoms": 11, "film_atoms_near_the_least": 7, "near_means_within_angstrom": 0.35}, "Pb–Si": {"least_angstrom": 2.82, "mean_angstrom": 3.03, "film_atoms": 11, "film_atoms_near_the_least": 8, "near_means_within_angstrom": 0.35}}, "in_the_top_angstrom_of_a_cell_of_the_bare_face": "2 Si and 1 Ti", "area_angstrom2": 141.3, "film_principal_strains": [0.068, -0.0201], "angle_as_laid_between_film_shortest_in_plane_bond_and_face_shortest_repeat_degrees": 19.7, "k_mesh": [3, 2, 1], "crystals": ["TiSi is indexed in Pnma, with a = 6.490 Å, b = 3.627 Å, c = 4.982 Å, as DFT relaxed it. It started from the Materials Project's entry mp-7092, which PET-MAD relaxed first."], "structure_relaxed_by_PET_MAD": {"cell_angstrom": [[0.0, -10.882, 0.0], [12.981, -3.627, 0.0], [0.0, 0.0, 29.471]], "elements": ["Ti", "Ti", "Ti", "Ti", "Ti", "Ti", "Si", "Si", "Si", "Si", "Si", "Si", "Si", "Si", "Si", "Si", "Si", "Si", "Ti", "Ti", "Ti", "Ti", "Ti", "Ti", "Ti", "Ti", "Ti", "Ti", "Ti", "Ti", "Si", "Si", "Si", "Si", "Si", "Si", "Si", "Si", "Si", "Si", "Si", "Si", "Ti", "Ti", "Ti", "Ti", "Ti", "Ti", "Ti", "Ti", "Ti", "Ti", "Ti", "Ti", "Si", "Si", "Si", "Si", "Si", "Si", "Si", "Si", "Si", "Si", "Si", "Si", "Ti", "Ti", "Ti", "Ti", "Ti", "Ti", "Ti", "Ti", "Ti", "Ti", "Ti", "Ti", "Si", "Si", "Si", "Si", "Si", "Si", "Si", "Si", "Si", "Si", "Si", "Si", "Ti", "Ti", "Ti", "Ti", "Ti", "Ti", "Pb", "Pb", "Pb", "Pb", "Pb", "Pb", "Pb", "Pb", "Pb", "Pb", "Pb", "Pb", "Pb", "Pb", "Pb", "Pb", "Pb", "Pb", "Pb", "Pb", "Pb", "Pb", "Pb", "Pb", "Pb", "Pb", "Pb", "Pb", "Pb", "Pb", "Pb", "Pb", "Pb", "Pb", "Pb", "Pb", "Pb", "Pb", "Pb", "Pb", "Pb", "Pb", "Pb", "Pb"], "positions_angstrom": [[1.358, -9.974, 5.613], [1.358, -6.347, 5.613], [7.848, -9.974, 5.613], [1.358, -2.719, 5.613], [7.848, -6.347, 5.613], [7.848, -2.719, 5.613], [3.041, -8.161, 5.5], [3.041, -4.533, 5.5], [9.532, -8.161, 5.5], [3.041, -0.906, 5.5], [9.532, -4.533, 5.5], [9.532, -11.788, 5.5], [6.218, -8.161, 6.439], [6.218, -4.533, 6.439], [12.708, -8.161, 6.439], [6.218, -11.788, 6.439], [12.708, -4.533, 6.439], [12.708, -11.788, 6.439], [4.352, -9.974, 6.701], [4.352, -6.347, 6.701], [10.842, -9.974, 6.701], [4.352, -2.72, 6.701], [10.842, -6.347, 6.701], [10.842, -13.602, 6.701], [2.085, -8.161, 7.97], [2.085, -4.534, 7.97], [8.576, -8.161, 7.97], [2.085, -0.906, 7.97], [8.576, -4.534, 7.97], [8.576, -11.789, 7.97], [0.266, -9.975, 8.013], [0.266, -6.348, 8.013], [6.757, -9.975, 8.013], [0.266, -2.72, 8.013], [6.757, -6.348, 8.013], [6.757, -2.72, 8.013], [3.531, -9.975, 9.078], [3.531, -6.348, 9.078], [10.022, -9.975, 9.078], [3.531, -2.72, 9.078], [10.022, -6.348, 9.078], [10.022, -13.603, 9.078], [5.349, -8.162, 9.159], [5.349, -4.534, 9.159], [11.84, -8.162, 9.159], [5.349, -11.789, 9.159], [11.84, -4.534, 9.159], [11.84, -11.789, 9.159], [1.153, -9.975, 10.447], [1.152, -6.348, 10.446], [7.643, -9.974, 10.452], [1.156, -2.718, 10.445], [7.635, -6.349, 10.454], [7.641, -2.72, 10.452], [2.969, -8.161, 10.534], [2.967, -4.533, 10.537], [9.454, -8.16, 10.522], [2.968, -0.905, 10.53], [9.451, -4.534, 10.527], [9.45, -11.788, 10.522], [6.219, -8.167, 11.6], [6.223, -4.527, 11.601], [12.701, -8.155, 11.572], [6.231, -11.785, 11.595], [12.699, -4.533, 11.574], [12.697, -11.788, 11.572], [4.411, -9.982, 11.664], [4.406, -6.347, 11.668], [10.89, -9.979, 11.659], [4.411, -2.714, 11.658], [10.894, -6.347, 11.658], [10.892, -13.597, 11.659], [2.121, -8.163, 12.949], [2.133, -4.523, 12.966], [8.646, -8.141, 12.928], [2.137, -0.899, 12.949], [8.641, -4.55, 12.948], [8.663, -11.786, 12.942], [0.283, -9.975, 13.014], [0.282, -6.342, 13.002], [6.846, -9.976, 13.119], [0.308, -2.715, 13.018], [6.806, -6.353, 13.096], [6.838, -2.705, 13.112], [3.485, -9.966, 14.116], [3.47, -6.348, 14.124], [10.019, -9.919, 14.139], [3.531, -2.708, 14.13], [10.001, -6.349, 14.139], [10.001, -13.638, 14.123], [5.276, -8.173, 14.094], [5.281, -4.525, 14.081], [11.807, -8.126, 14.083], [5.272, -11.768, 14.069], [11.801, -4.553, 14.085], [11.77, -11.786, 14.071], [17.929, -20.808, 16.572], [14.152, -17.085, 15.777], [14.005, -13.548, 15.785], [13.946, -20.91, 15.756], [20.85, -22.906, 15.976], [20.745, -19.271, 15.862], [18.544, -16.836, 16.595], [17.9, -24.369, 16.711], [11.443, -18.622, 16.935], [23.95, -18.59, 16.864], [22.29, -26.26, 16.294], [15.481, -23.057, 18.743], [14.25, -19.729, 18.92], [12.882, -16.542, 19.067], [12.164, -12.81, 18.867], [20.285, -25.234, 18.881], [18.906, -22.12, 19.277], [17.527, -18.584, 19.021], [15.993, -15.559, 18.749], [23.583, -24.458, 19.017], [21.939, -20.965, 18.488], [21.33, -17.656, 18.777], [16.506, -20.868, 21.494], [15.326, -17.57, 21.494], [14.146, -14.272, 21.494], [12.966, -21.857, 21.494], [21.226, -23.176, 21.494], [20.046, -19.878, 21.494], [18.866, -16.581, 21.494], [17.686, -24.165, 21.494], [11.786, -18.559, 21.494], [23.586, -18.889, 21.494], [22.406, -26.474, 21.494], [15.326, -23.011, 23.971], [14.146, -19.713, 23.971], [12.966, -16.416, 23.971], [11.786, -13.118, 23.971], [20.046, -25.319, 23.971], [18.866, -22.022, 23.971], [17.686, -18.724, 23.971], [16.506, -15.426, 23.971], [23.586, -24.33, 23.971], [22.406, -21.032, 23.971], [21.226, -17.735, 23.971]]}, "structure_relaxed_by_DFT": {"cell_angstrom": [[0.0, -10.882, 0.0], [12.981, -3.627, 0.0], [0.0, 0.0, 29.471]], "elements": ["Ti", "Ti", "Ti", "Ti", "Ti", "Ti", "Si", "Si", "Si", "Si", "Si", "Si", "Si", "Si", "Si", "Si", "Si", "Si", "Ti", "Ti", "Ti", "Ti", "Ti", "Ti", "Ti", "Ti", "Ti", "Ti", "Ti", "Ti", "Si", "Si", "Si", "Si", "Si", "Si", "Si", "Si", "Si", "Si", "Si", "Si", "Ti", "Ti", "Ti", "Ti", "Ti", "Ti", "Ti", "Ti", "Ti", "Ti", "Ti", "Ti", "Si", "Si", "Si", "Si", "Si", "Si", "Si", "Si", "Si", "Si", "Si", "Si", "Ti", "Ti", "Ti", "Ti", "Ti", "Ti", "Ti", "Ti", "Ti", "Ti", "Ti", "Ti", "Si", "Si", "Si", "Si", "Si", "Si", "Si", "Si", "Si", "Si", "Si", "Si", "Ti", "Ti", "Ti", "Ti", "Ti", "Ti", "Pb", "Pb", "Pb", "Pb", "Pb", "Pb", "Pb", "Pb", "Pb", "Pb", "Pb", "Pb", "Pb", "Pb", "Pb", "Pb", "Pb", "Pb", "Pb", "Pb", "Pb", "Pb", "Pb", "Pb", "Pb", "Pb", "Pb", "Pb", "Pb", "Pb", "Pb", "Pb", "Pb", "Pb", "Pb", "Pb", "Pb", "Pb", "Pb", "Pb", "Pb", "Pb", "Pb", "Pb"], "positions_angstrom": [[1.358, -9.974, 5.613], [1.358, -6.347, 5.613], [7.848, -9.974, 5.613], [1.358, -2.719, 5.613], [7.848, -6.347, 5.613], [7.848, -2.719, 5.613], [3.041, -8.161, 5.5], [3.041, -4.533, 5.5], [9.532, -8.161, 5.5], [3.041, -0.906, 5.5], [9.532, -4.533, 5.5], [9.532, -11.788, 5.5], [6.218, -8.161, 6.439], [6.218, -4.533, 6.439], [12.708, -8.161, 6.439], [6.218, -11.788, 6.439], [12.708, -4.533, 6.439], [12.708, -11.788, 6.439], [4.352, -9.974, 6.701], [4.352, -6.347, 6.701], [10.842, -9.974, 6.701], [4.352, -2.72, 6.701], [10.842, -6.347, 6.701], [10.842, -13.602, 6.701], [2.085, -8.161, 7.97], [2.085, -4.534, 7.97], [8.576, -8.161, 7.97], [2.085, -0.906, 7.97], [8.576, -4.534, 7.97], [8.576, -11.789, 7.97], [0.266, -9.975, 8.013], [0.266, -6.348, 8.013], [6.757, -9.975, 8.013], [0.266, -2.72, 8.013], [6.757, -6.348, 8.013], [6.757, -2.72, 8.013], [3.531, -9.975, 9.078], [3.531, -6.348, 9.078], [10.022, -9.975, 9.078], [3.531, -2.72, 9.078], [10.022, -6.348, 9.078], [10.022, -13.603, 9.078], [5.349, -8.162, 9.159], [5.349, -4.534, 9.159], [11.84, -8.162, 9.159], [5.349, -11.789, 9.159], [11.84, -4.534, 9.159], [11.84, -11.789, 9.159], [1.144, -9.97, 10.452], [1.144, -6.347, 10.452], [7.636, -9.971, 10.462], [1.149, -2.717, 10.452], [7.627, -6.344, 10.456], [7.635, -2.715, 10.462], [2.969, -8.161, 10.532], [2.968, -4.531, 10.539], [9.457, -8.158, 10.523], [2.967, -0.902, 10.533], [9.455, -4.532, 10.53], [9.456, -11.787, 10.529], [6.214, -8.165, 11.601], [6.214, -4.522, 11.602], [12.69, -8.156, 11.565], [6.225, -11.78, 11.593], [12.693, -4.531, 11.567], [12.684, -11.785, 11.572], [4.396, -9.976, 11.672], [4.39, -6.346, 11.667], [10.87, -9.972, 11.674], [4.399, -2.707, 11.665], [10.876, -6.343, 11.667], [10.877, -13.596, 11.67], [2.117, -8.162, 12.928], [2.129, -4.521, 12.948], [8.639, -8.138, 12.906], [2.133, -0.9, 12.938], [8.625, -4.544, 12.923], [8.653, -11.784, 12.93], [0.264, -9.971, 13.009], [0.26, -6.341, 13.002], [6.822, -9.974, 13.131], [0.284, -2.72, 13.014], [6.78, -6.35, 13.083], [6.811, -2.696, 13.126], [3.458, -9.958, 14.129], [3.447, -6.346, 14.118], [9.992, -9.924, 14.159], [3.52, -2.711, 14.144], [9.972, -6.347, 14.164], [9.977, -13.637, 14.14], [5.267, -8.166, 14.094], [5.278, -4.523, 14.087], [11.792, -8.137, 14.098], [5.255, -11.756, 14.072], [11.798, -4.545, 14.084], [11.767, -11.782, 14.096], [17.886, -20.85, 16.531], [14.157, -17.051, 15.736], [14.011, -13.53, 15.791], [13.954, -20.929, 15.734], [20.871, -22.898, 15.926], [20.725, -19.317, 15.841], [18.542, -16.845, 16.56], [17.892, -24.354, 16.695], [11.521, -18.624, 16.969], [23.938, -18.637, 16.779], [22.132, -26.27, 16.204], [15.346, -23.046, 18.759], [14.24, -19.738, 18.9], [12.92, -16.548, 19.047], [11.867, -13.08, 19.068], [20.186, -25.29, 18.937], [18.87, -22.115, 19.231], [17.493, -18.622, 18.943], [16.05, -15.492, 18.714], [23.478, -24.527, 18.918], [21.947, -21.058, 18.463], [21.377, -17.742, 18.686], [16.51, -20.887, 21.403], [15.33, -17.589, 21.403], [14.15, -14.292, 21.403], [12.97, -21.876, 21.403], [21.231, -23.195, 21.403], [20.051, -19.898, 21.403], [18.871, -16.6, 21.403], [17.69, -24.184, 21.403], [11.79, -18.578, 21.403], [23.591, -18.908, 21.403], [22.411, -26.493, 21.403], [15.33, -23.03, 23.88], [14.15, -19.733, 23.88], [12.97, -16.435, 23.88], [11.79, -13.137, 23.88], [20.051, -25.339, 23.88], [18.871, -22.041, 23.88], [17.69, -18.743, 23.88], [16.51, -15.446, 23.88], [23.591, -24.349, 23.88], [22.411, -21.052, 23.88], [21.231, -17.754, 23.88]]}, "work_of_adhesion_is_capped": "The calculated work to part is larger than the metal's own work of cohesion, so the work of adhesion is the latter. The work to part is the interface's, and a margin of under about 0.1 J/m² doesn't settle which would break first.", "notes_on_the_results": {"warnings": ["The first layer's atoms have moved sideways against one another by 0.8 Å in rms, so that layer has turned or rearranged under the rest of the film, and the results are for that structure. In PET-MAD this placing takes 1.06 J/m² to part, against a median of 1.04 for all 16."]}, "run_times": ["search of a film's placings with PET-MAD (140 atoms): 124 s on 16 vCPUs (AMD EPYC).", "r²SCAN+rVV10 relaxation of a slab, 5 runs (44 to 140 atoms): 43 to 703 s each on 16 vCPUs (AMD EPYC, Intel Xeon)."]}